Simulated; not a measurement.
{"formula": "Y2RuAuAl4", "space_group": "Amm2", "property": "Mössbauer parameters", "of": {"nucleus": "197Au"}, "method": {"name": "r²SCAN", "program": "dft", "known_error": "Those of linear gold(I) were 11 to 38% too small, and those of square-planar gold(III) up to 1.9 mm/s off, most of all where the measured one is near zero."}, "notes": ["Spin–orbit coupling is left out, which can move the gradients at and beside Au. In our tests it moved some heavy elements' by next to nothing, and Bi's in Bi₂Se₃ by over half.", "The line was fitted to shifts from −1.47 to +2.45 mm/s, so one outside that range may be further off."], "values": {"sites": {"Au": {"isomer_shift_mm_per_s": null, "quadrupole_splitting_mm_per_s": 2.11, "Vzz_1e21_V_per_m2": 19.9, "asymmetry": 0.05, "Vzz_axis": "along a"}}}, "structure": {"cell": {"a": 7.098, "b": 4.21, "c": 10.355}, "sites": [["Y", "2a", 0, 0, 0], ["Y", "2b", 0.5, 0, 0.1343], ["Ru", "2a", 0, 0, 0.2775], ["Au", "2b", 0.5, 0, 0.8505], ["Al", "4c", 0.1885, 0, 0.7156], ["Al", "4c", 0.299, 0, 0.4151]], "relaxed_in": "r²SCAN", "starting_structure": "a calculated one from the Open Quantum Materials Database"}, "ground_state": {"method": "r²SCAN", "program": "dft", "energy_above_hull_meV_per_atom": 83, "magnetic_order": "none"}, "notes_on_the_results": {"notes": ["The parameters are for atoms at rest. Velocities are for the γ ray of 77.3 keV. The splitting has the sign of eQVzz, for the ground level's tabulated quadrupole moment Q of +547 mb (Stone, IAEA, INDC(NDS)-0833, 2021).", "At Au the isomer shift comes out as +5.68 mm/s.", "By Löwdin's projections in the DFT code, Au's d orbitals hold 9.49 electrons, and dxy + dx²−y² − (dxz + dyz)/2 − dz² is 0.00, with z along the axis of Vzz. These counts move charge from anions to cations, so they compare only between sites with like neighbours, and to about 0.03 electron. A positive imbalance makes Vzz more positive, but uneven p orbitals, which aren't counted, often outweigh it.", "The isomer shift is against a source in Pt, from the density at the nucleus by a straight line that is fitted to the measured shifts of 12 sites. It misses those by nearly a fifth of their range, so the shift isn't given as a value."]}, "run_times": {"this_property": ["r²SCAN single point with electric field gradients (8 atoms, 2,700 k-points): 1.9 min on 4 vCPUs (Intel Xeon).", "r²SCAN single point with electric field gradients on a coarser k-mesh as a check (8 atoms, 1,344 k-points): 74 s on 4 vCPUs (Intel Xeon).", "r²SCAN single point (8 atoms, 576 k-points): 23 s on 4 vCPUs (AMD EPYC).", "Together these used 14 vCPU-minutes."]}}